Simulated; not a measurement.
{"material": "amorphous Al₅₄Si₄₆ oxide", "family": "silicate, aluminate and oxynitride glasses", "design": {"Al": 54, "Mg": 0, "Sr": 0, "La": 0, "Y": 0, "Sc": 0, "Ta": 0, "Ti": 0, "nitrogen": 0}, "nominal_atomic_percent": {"Al": 19.78, "Si": 16.85, "O": 63.37}, "method": "A learned potential (a NEP fitted to r²SCAN) cooled 16 melts of about 401 atoms from 3660 K at 7 K/ps in LAMMPS. Anions were kept from pairing in the melts, and any percentage of N in the name is of the anions. The densities and neighbours are the potential's, at 300 K, over the 16 that stayed amorphous. The mean coordination counts the anions around a cation, which lie within 2.4 Å of Al and 2.1 Å of Si. The neighbours are counted in the same way. The rest are means over small cells, which the potential quenched faster. r²SCAN in the DFT code relaxed the atoms without spin, in a cell whose volume the potential had set, and HSE06 was run on the result. A gap lies between a cell's highest filled and lowest empty levels at Γ, so tail and defect states count. The formation energy is from the elements' crystals and O₂ and N₂ molecules, with no correction. The quench is many orders of magnitude faster than any real melt's, and the glass has no hydrogen or pores, so a deposited film may be denser or lighter. This composition may crystallise or unmix when it is really melted.", "check_against_measurements": {"summary": "This method's density was compared with 56 measurements on bulk silicate, aluminate and oxynitride glasses, of which 23 were new after the potential's last refit. It was 4% low on average and 11% low at worst, in the only glass with Ta, and a change between two glasses was off by 3.7% (root mean square). Only one glass had Ti, and every one with nitrogen also had Mg, Sr, Sc, Y or La. The number density is the same quantity over the known mean mass, so it has the same errors. No deposited film was compared, and nor was any gap, formation energy or coordination number.", "properties": {"density": {"bar": "met", "least_change_taken_as_resolved": "8%"}, "number density": {"bar": "met", "least_change_taken_as_resolved": "8%"}}}, "density_g_per_cm3": {"mean": 2.543, "standard_error": 0.008}, "atoms_per_nm3": {"mean": 75.77, "standard_error": 0.235}, "mean_coordination": {"mean": 4.184, "standard_error": 0.008}, "formation_energy_ev_per_atom": {"mean": -2.998, "standard_error": 0.003}, "r2scan_gap_ev": {"mean": 4.507, "standard_error": 0.056}, "hse06_gap_ev": {"mean": 5.615, "standard_error": 0.057}, "each_glass_density_g_per_cm3": [2.574, 2.529, 2.586, 2.581, 2.517, 2.566, 2.519, 2.611, 2.517, 2.5, 2.52, 2.519, 2.541, 2.543, 2.524, 2.533], "neighbours": {"Al": {"O": {"number": 4.335, "distance_angstrom": 1.817}}, "Si": {"O": {"number": 4.007, "distance_angstrom": 1.63}}}, "small_cells": {"asked": 6, "relaxed": 6, "with_hse06": 6, "whose_relaxation_ended_early": 0, "with_crystalline_order": 0}, "run_times": ["a learned potential's quench at 7 K/ps in LAMMPS, 4 melts to a run, 4 runs (396 to 404 atoms): 3,331 to 4,284 s each on 4 vCPUs (AMD EPYC, Intel Xeon).", "a learned potential's quench of 6 small cells in LAMMPS (82 atoms): 185 s on 4 vCPUs (Intel Xeon).", "r²SCAN relaxation, 6 runs (79 to 82 atoms): 11 to 71 s each on 16 vCPUs (AMD EPYC).", "r²SCAN single point, 6 runs (79 to 82 atoms): 5 to 10 s each on 16 vCPUs (AMD EPYC).", "HSE06 single point, 6 runs (79 to 82 atoms): 19 to 27 s each on 16 vCPUs (AMD EPYC)."]}